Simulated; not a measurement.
{"material": "amorphous Fe₇₃B₂₂Mo₅", "nominal_atomic_percent": {"B": 22.0, "Fe": 73.0, "Mo": 5.0}, "how_its_cells_were_made": "The learned potential PET-OMat-S 1.0 cooled 4 melts of about 100 atoms (starting temperature 2400 to 2600 K) at 66 to 72 K/ps, with its pressure corrected to DFT's, to 45% of their starting temperature, and then to 300 K in a few ps. VASP, in r²SCAN at one k-point, with collinear spin from a ferromagnetic start, then relaxed each glass's atoms and volume at 0 K. So fast a quench leaves more disorder than a real glass has, and the composition may really crystallise or unmix.", "cell": "Number 2 of 4. One cell's values scatter about the glass's.", "atoms_in_the_cell": {"B": 22, "Fe": 73, "Mo": 5}, "structure": {"method": "A learned potential's quench, relaxed in r²SCAN by VASP.", "cubic_cell_side_angstrom": 10.213, "positions_angstrom": {"B": [[8.37, 2.44, 5.54], [8.55, 1.1, 6.73], [2.38, 8.33, 10.03], [5.78, 5.92, 7.2], [2.53, 6.14, 2.96], [5.82, 9.73, 6.01], [0.14, 1.1, 3.9], [8.49, 8.62, 1.48], [4.03, 7.33, 5.08], [6.46, 0.8, 9.93], [6.76, 6.19, 4.15], [6.17, 6.76, 0.22], [0.96, 4.26, 8.99], [5.25, 5.66, 1.23], [3.57, 4.25, 5.81], [3.59, 1.28, 5.27], [5.29, 2.64, 2.72], [5.89, 3.71, 9.28], [0.03, 3.34, 1.73], [1.42, 6.38, 6.92], [8.76, 5.3, 6.41], [3.2, 1.41, 8.61]], "Fe": [[3.48, 2.44, 6.88], [2.07, 0.34, 6.8], [9.39, 3.11, 9.91], [1.73, 3.52, 0.62], [0.75, 7.4, 3.96], [3.62, 6.0, 7.12], [4.91, 3.0, 4.79], [2.18, 6.27, 9.18], [3.64, 1.39, 3.16], [0.29, 1.84, 5.93], [2.95, 8.21, 3.41], [9.79, 7.21, 6.02], [6.8, 7.24, 8.47], [2.5, 5.8, 4.97], [1.85, 4.32, 7.15], [5.21, 7.9, 6.74], [5.27, 0.98, 1.41], [3.11, 5.37, 1.09], [1.45, 2.04, 2.58], [7.5, 2.23, 8.7], [3.09, 1.69, 0.49], [0.94, 8.34, 7.89], [1.9, 0.13, 4.29], [1.94, 10.14, 9.18], [8.51, 0.38, 0.18], [5.12, 1.9, 8.92], [5.13, 5.57, 5.25], [7.41, 4.81, 8.1], [4.34, 0.13, 7.33], [8.43, 8.22, 3.98], [6.18, 4.56, 2.89], [10.18, 9.55, 5.64], [7.22, 4.27, 5.47], [2.13, 2.91, 4.8], [5.97, 8.14, 4.42], [0.57, 1.13, 0.52], [7.35, 10.04, 2.53], [3.57, 4.15, 3.14], [0.97, 4.84, 3.01], [3.98, 9.49, 5.07], [4.87, 9.12, 2.42], [2.24, 8.1, 5.94], [9.52, 6.94, 2.19], [4.32, 9.86, 9.86], [3.43, 8.28, 8.21], [4.59, 6.5, 3.09], [9.85, 0.56, 8.27], [7.02, 4.88, 0.34], [7.73, 9.18, 6.12], [5.67, 0.63, 4.13], [8.49, 0.65, 4.5], [9.19, 3.34, 7.26], [9.07, 1.69, 2.17], [2.39, 9.73, 1.52], [6.94, 7.02, 2.2], [6.64, 9.97, 8.13], [3.35, 3.81, 9.03], [1.69, 7.3, 1.51], [10.19, 9.62, 2.6], [7.38, 6.72, 6.09], [7.22, 2.49, 3.63], [7.01, 2.51, 1.03], [4.93, 5.64, 9.18], [9.65, 3.14, 3.99], [8.76, 8.56, 8.21], [8.51, 4.37, 2.12], [4.72, 3.58, 0.87], [1.32, 2.29, 8.52], [8.32, 6.86, 0.06], [0.33, 4.8, 5.5], [4.22, 7.55, 0.65], [8.77, 5.71, 4.12], [5.29, 3.88, 7.27]], "Mo": [[9.82, 5.92, 8.27], [0.07, 8.54, 0.06], [0.18, 5.43, 0.54], [6.44, 1.68, 6.3], [6.58, 8.87, 0.31]]}}, "density": {"method": "The volume that VASP's r²SCAN gave after the learned potential's quench.", "known_error": "Against 31 measured amorphous metals it was 3% high on average, and its root-mean-square error in a change was 9%.", "g_per_cm3": 7.47}}